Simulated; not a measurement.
{"formula": "LiHfSnS4", "space_group": "Imma", "property": "electric field gradients and quadrupole couplings", "method": {"name": "r²SCAN", "program": "dft", "known_error": "In our tests on 74 crystals, 83 quadrupole couplings of various elements lay typically 10% from the measured ones, and within 25% four times in five, though small ones can be far off."}, "notes": ["The gradients are for atoms at rest. Vzz is the tensor's principal value of largest size. A coupling is the size of eQVzz/h, for the isotope's tabulated quadrupole moment Q (Stone, IAEA, INDC(NDS)-0833, 2021). A site's number counts its element's sites in the structure's order.", "Spin–orbit coupling is left out, which can move the gradients at and beside Hf and Sn. In our tests it moved some heavy elements' by next to nothing, and Bi's in Bi₂Se₃ by over half."], "caution": "Some of these results are doubtful; see the notes after them.", "structure": {"cell": {"a": 7.448, "b": 7.597, "c": 11.005}, "sites": [["Li", "4e", 0, 0.25, 0.625], ["Hf", "4c", 0.25, 0.25, 0.25], ["Sn", "4a", 0, 0, 0], ["S", "8h", 0, 0.017, 0.2428], ["S", "8i", 0.25, 0.25, 0.4802]], "relaxed_in": "r²SCAN", "starting_structure": "a calculated one from the Alexandria database"}, "values": {"sites": {"Li": {"Vzz_1e21_V_per_m2": -0.02}, "Hf": {"Vzz_1e21_V_per_m2": -9.03, "asymmetry": 0.0, "isotope": "177Hf", "quadrupole_coupling_size_MHz": 736, "highest_NQR_line_MHz": 158}, "Sn": {"Vzz_1e21_V_per_m2": 2.14, "asymmetry": 0.73}, "S1": {"Vzz_1e21_V_per_m2": 5.17, "asymmetry": 0.12, "isotope": "33S", "quadrupole_coupling_size_MHz": 8.67, "highest_NQR_line_MHz": 4.35}, "S2": {"Vzz_1e21_V_per_m2": -6.31, "asymmetry": 0.02, "isotope": "33S", "quadrupole_coupling_size_MHz": 10.6, "highest_NQR_line_MHz": 5.29}}}, "ground_state": {"method": "r²SCAN", "program": "dft", "energy_above_hull_meV_per_atom": 37, "magnetic_order": "none"}, "notes_on_the_results": {"notes": ["At Hf, Sn, S1 and S2, a coarser mesh of k-points may change the gradient by up to a quarter, or by 0.04 × 10²¹ V/m² where it is small.", "At Li the asymmetry comes out as 0.10, with Vzz along c, and 7Li's coupling and highest NQR line as 0.023 and 0.011 MHz. Only Vzz is given as a value, and it shows only that the gradient is near zero, since in a metal so small a one may be mostly the k-mesh's noise."]}, "run_times": {"this_property": ["r²SCAN single point with electric field gradients, 2 runs (14 atoms): 8 s (576 k-points) and 14 s (300 k-points) on 16 vCPUs."]}}